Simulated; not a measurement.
{"formula": "Na3UCl7", "space_group": "P1", "property": "relaxed structure and formation energy", "method": {"name": "r²SCAN+U (U = 1 eV on uranium)", "program": "dft", "known_error": "On oxides and halides of Ce and uranium in our tests, it missed measured formation enthalpies by 0.04 eV per atom on average."}, "notes": ["A learned potential took the relaxation's first steps, and DFT finished it. No distortion of lower symmetry was looked for, except any that an order of spins or orbitals brings, so the crystal may be unstable against one.", "The values with spin–orbit coupling rest on a further run, with no atom moved and the spins started along c. All the others leave it out.", "The hull is built from a list of measured and predicted phases of these elements, in the same method. Most of those were relaxed by a learned potential and then loosely by DFT, which in a few left the potential's cell as it was.", "The energies of the metals with a U, and of O₂, F₂ and Cl₂, each have a shift that is fitted to measured formation enthalpies.", "A label such as Na1 counts that element's sites, in the structure's order.", "The formation energy is relative to bcc Na, uranium's fitted energy and Cl₂'s fitted energy.", "Our list of phases has no other structure of this formula, so none was compared.", "The moments on uranium are the spins alone, without the orbital moment, which opposes the spin and is usually as large or larger. The real moments on uranium, and their order, may be quite different, or they may vanish.", "Uranium has no stable isotope, so this crystal is radioactive.", "The formation energy isn't corrected for spin–orbit coupling.", "In our tests on UO₂, CeO₂ and CeF₃, the gap in r²SCAN+U was about 1 to 3 eV too narrow (against the measured gaps in Chen and Kaltsoyannis, J. Phys. Chem. C 126, 11426, 2022; Lukens et al., Chemical Science, 2023; and Itoh et al., Journal of Luminescence, 2009).", "With spin–orbit coupling a gap in r²SCAN+U is usually too narrow, so it needn't be nearer the real one than the gap without.", "r²SCAN+U can choose the wrong magnetic order, or give one to a crystal that really has none."], "caution": "Some of these results are doubtful; see the notes after them.", "structure": {"cell": {"a": 6.841, "b": 6.894, "c": 7.174, "alpha": 106.12, "beta": 108.53, "gamma": 99.52}, "sites": [["Na", "1a", 0, 0, 0], ["Na", "1a", 0.1984, 0.667, 0.3843], ["Na", "1a", 0.6846, 0.1859, 0.3736], ["U", "1a", 0.5031, 0.511, 0.9252], ["Cl", "1a", 0.1019, 0.4497, 0.6446], ["Cl", "1a", 0.3407, 0.8206, 0.1074], ["Cl", "1a", 0.3491, 0.3404, 0.1574], ["Cl", "1a", 0.4354, 0.1488, 0.6238], ["Cl", "1a", 0.6393, 0.6955, 0.6953], ["Cl", "1a", 0.8229, 0.3342, 0.0924], ["Cl", "1a", 0.8485, 0.8364, 0.2499]], "relaxed_in": "r²SCAN+U (U = 1 eV on uranium)", "before_relaxation": {"source": "a calculated one from the Alexandria database", "space_group": "Cm", "cell": {"a": 9.154, "b": 10.464, "c": 7.403, "beta": 119.55}, "sites": [["Na", "2a", 0, 0, 0], ["Na", "4b", 0.057, 0.2635, 0.6258], ["U", "2a", 0.4882, 0, 0.0808], ["Cl", "2a", 0.1522, 0, 0.7579], ["Cl", "2a", 0.3353, 0, 0.3057], ["Cl", "2a", 0.6598, 0, 0.8755], ["Cl", "4b", 0.204, 0.3395, 0.3713], ["Cl", "4b", 0.4163, 0.2399, 0.8981]]}}, "values": {"formation_energy_eV_per_atom": -2.065, "energy_above_hull_meV_per_atom": 33, "band_gap_eV": 1.76, "gap_is_direct": false, "least_direct_gap_eV": 1.8, "density_g_per_cm3": 3.11, "volume_Å3_per_atom": 26.91, "magnetic_order": "ferromagnetic", "kind_of_order_is_decided_in_this_method": false, "net_moment_μB_per_formula_unit": 2.0, "band_gap_with_spin_orbit_eV": 1.61, "dimensions_of_bonding": 3, "is_polar": true, "nearest_neighbours_Å": {"U–Cl": 2.64, "Na–Cl": 2.73}, "neighbours": {"Na1": "5 Cl at 2.73 to 2.81 Å", "Na2": "7 Cl at 2.84 to 3.14 Å", "Na3": "6 Cl at 2.83 to 2.88 Å", "U": "7 Cl at 2.64 to 2.81 Å", "Cl1, Cl4 and Cl5": "1 U at 2.64 to 2.72 Å and 2 Na at 2.75 to 3.14 Å", "Cl2, Cl3 and Cl6": "1 U at 2.66 to 2.78 Å and 3 Na at 2.73 to 2.93 Å", "Cl7": "3 Na (1 at 2.73, 1 at 2.85 and 1 at 2.86 Å) and 1 U at 2.81 Å"}, "lowest_mixture_of_other_formulas": [{"formula": "Na2UCl6", "space_group": "P-31m", "share_of_atoms": 0.818, "formation_energy_eV_per_atom": -2.101, "structure_is_by_analogy": true}, {"formula": "NaCl", "space_group": "Fm-3m", "share_of_atoms": 0.182, "formation_energy_eV_per_atom": -2.086, "structure_is_from": "the Materials Project"}], "energy_above_that_mixture_meV_per_atom": 33}, "notes_on_the_results": {"notes": ["The crystal's relaxation began in space group Cm with 11 atoms in the primitive cell, and didn't keep that symmetry.", "Through its 5 Cl, Na1 shares edges with 4 Na and 1 U, and corners with 1 Na (Na–Cl–Na 139°) and 3 U. Through its 7 Cl, Na2 shares edges with 4 Na and 3 U, and corners with 3 Na and 1 U. Through its 6 Cl, Na3 shares edges with 4 Na and 2 U, and corners with 2 Na (Na–Cl–Na 122 to 143°) and 2 U. Through its 7 Cl, U shares edges with 6 Na, and corners with 6 Na.", "The magnetic order is undecided, since the lowest states are too close to rank with confidence.", "Occupations of the f shells' natural orbitals, out of 1 for each spin, with U = 1 eV on uranium: U, majority 1.00, 0.99, 0.13, 0.10, 0.08, 0.05, 0.04 and minority 0.09, 0.06 × 2, 0.05, 0.04, 0.02 × 2. These 5f orbitals are found without spin–orbit coupling, which would mix them, so the real states are combinations of them.", "The electrons with a U may settle in several states, and this is the lowest that a search found in this cell. The orbitals with a U have less symmetry than the starting structure, and the atoms were free to follow. An order of f orbitals can distort a crystal far more here than it really does.", "The band gap is indirect, from the zone-boundary point k = (0.5, 0.5, −0.5) to the zone-boundary point k = (0.5, 0, −0.5). Both edges of the gap belong to the majority spin. The least direct gap within one spin lies at a point near k = (−0.51, 0.26, 0.43). Here k is in the reciprocal axes of the conventional cell."]}, "run_times": {"relaxation_and_ground_state": ["The learned potential PET-OMat, first guess at the structure, which DFT may not use (11 atoms): 13 s on 4 vCPUs (AMD EPYC).", "r²SCAN+U single point, 11 runs (11 atoms): from 24 s (36 k-points, light settings) to 6.8 min (36 k-points, spin-polarised) on 4 vCPUs (Intel Xeon), summing to 17 min.", "r²SCAN+U single point, 14 runs (spin-polarised): from 26 s (11 atoms, 48 k-points, light settings) to 7.5 min (22 atoms, 80 k-points) on 16 vCPUs (Intel Xeon), summing to 26 min.", "r²SCAN+U search for the lowest filling of the orbitals, 3 runs (11 atoms, 12 k-points, spin-polarised, light settings): 55 s to 2.0 min each on 4 vCPUs, summing to 4.8 min.", "r²SCAN+U relaxation, 2 runs (11 atoms, 36 k-points, spin-polarised): 84 s (4 steps) and 9.4 min (18 steps) on 16 vCPUs (Intel Xeon).", "r²SCAN+U single point with band energies, 3 runs (11 atoms, spin-polarised): from 25 s (3×3×3 k-mesh, bands at 21 k-points) to 1.7 min (180 k-points, bands at 125 k-points) on 16 vCPUs (Intel Xeon), summing to 3.6 min.", "r²SCAN+U+SOC single point with band energies, 2 runs (11 atoms, 3×3×3 k-mesh): 3.5 min (bands at 21 k-points) and 15 min (with a search for the band edges over many further k-points) on 16 vCPUs (Intel Xeon).", "Together these used 17 vCPU-hours."]}}